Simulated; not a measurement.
{"property": "how strain changes a hop's barrier", "host": "bixbyite In2O3", "formula": "In2O3", "defect": "Y on a site of In paired with a vacancy of In", "symbol": "Y_In–v_In", "method": "Plane-wave PAW DFT, in a supercell of 160 sites with one k-point away from Γ, Gaussian smearing of 0.01 eV and no symmetry, at 0 K and without vibrations, dispersion or spin–orbit coupling. The starts are the lowest form and the highest saddle of the lowest path for long-range travel that a search with elastic bands had found in r²SCAN, without strain and with an older build. That path keeps the vacancy within 5.0 Å of the guest. r²SCAN relaxed the atoms to 0.005 eV/Å without strain, and to 0.01 at each strain of the series. The saddle, to twice those forces, came from a minimum-mode search that tested its curvature and order once but not its ends, and was mostly followed by relaxations across that mode and our own Newton steps along it. HSE06 and PBEsol each moved the atoms again, without strain. Each method has its own lattice and elastic constants, and its cutoff's middle is 570 eV in r²SCAN, 510 eV in HSE06 and 510 eV in PBEsol. Each relaxed cell was searched for lower electronic states. A strained one starts from the unstrained structure and magnetic order, so another form may come lower under strain. Dipoles come from the stress less the perfect supercell's, averaged over the defect's own symmetry. Charged formation energies have Kumagai and Oba's correction, with r²SCAN's static permittivity and its slope in the strain. Their dipoles take the band edge's own slope, in place of the program's estimated offset. A barrier is a plain difference of energies.", "known_error": "This kind missed its check against measurements. The main methods missed five measured migration volumes, all small, by 93% of their mean size on average. Only one was in a host with a gap, germanium, where r²SCAN has the right sign but over twice the size. No saddle's anisotropy was checked. A migration volume can depend on the supercell's size, mostly in oxides and Ge. In r²SCAN a larger supercell changed 13 of 77 migration volumes by over 10% and 0.5 Å³, with a median of 19% among those. Ten of them were among the 32 in oxides, and two among the five in Ge.", "definitions": "Strain and stress are positive in tension. The conventional cell's a lies along x and its b in the plane of x and y, and tensors are listed as xx, yy, zz, yz, xz and xy. The elastic dipole is minus the formation energy's slope in the strain, with the atoms' chemical potentials fixed. The relaxation volume is that energy's slope in the pressure, where 1 Å³ is 6.24 meV/GPa. It's the crystal's change of volume at a fixed number of sites. An atom's listed neighbours are only its nearest, and may leave out bonds that are over about a tenth longer. So these volumes and the series leave out the new site that a vacancy's atom may take elsewhere, which its formation volume and enthalpy would include. A charged defect's values depend on where its electrons go, and have the Fermi level tied to the valence band's top unless they name the conduction band. Where a strain splits either edge, dipoles and slopes take its mean. The barrier is the saddle's energy over the lowest form's, which needn't lie beside it, and leaves out the defect's formation. The migration dipole is the saddle's less the mean over the lowest form's orientations, and a positive migration volume means that pressure raises the barrier. Under biaxial strain the crystal is a film on the named plane with a free face, and under uniaxial stress a bar along the named direction with free sides, both by linear elasticity. Slopes are for the printed orientation under each equivalent plane or direction. The series takes at each sign the one that lowers the energy most, as if the defect could turn, and does so for the form and the saddle separately, so it gives the easiest copy of this hop, which needn't be enough for long-range travel. The barrier's slopes hold only while a strain splits the lowest form's orientations by less than kT.", "notes": ["Another saddle on the path lay within 0.15 eV of this one, and could become the highest under strain.", "Another form lay within 0.15 eV of the lowest, and could fall below it under strain.", "This charge needn't be the stable one at a given Fermi level."], "host_crystal": {"space_group": "Ia-3", "a_b_c_Å": {"r²SCAN": [10.157, 10.157, 10.157], "HSE06": [10.139, 10.139, 10.139], "PBEsol": [10.161, 10.161, 10.161]}, "volume_per_atom_Å3": {"r²SCAN": 13.1, "HSE06": 13.03, "PBEsol": 13.11}, "bulk_modulus_GPa": {"r²SCAN": 169, "HSE06": 171, "PBEsol": 159}, "elastic_constants_in_r²SCAN_GPa": {"C11": 254, "C12": 127, "C44": 65}, "band_gap_eV": {"r²SCAN": 1.67, "HSE06": 2.64, "PBEsol": 1.04}, "gap_under_pressure_meV_per_GPa": {"r²SCAN": 33.7, "HSE06": 37.1, "PBEsol": 33.1}}, "lowest_form": {"charge": -3, "net_spin_μB": 0, "structure_in_r²SCAN": {"point_group_within_0.1_Å": "1", "in_words": "One Y has 6 O at 2.13 to 2.37 Å, and lies on a site of In, which in the perfect crystal has 6 neighbours at a mean 2.19 Å. A site of In, which in the perfect crystal has 6 neighbours at a mean 2.18 Å, is empty, with 6 O at 2.42 to 2.60 Å from its middle. The host's other largest moves are O by 0.44 Å and O by 0.30 Å.", "nearest_atoms_Å": ["Y 1.22 0.02 -1.06", "O -0.12 -1.52 -0.48", "O 0.24 1.75 -0.15", "O 0.15 0.94 -2.78", "O 2.46 -0.98 -2.70", "O 2.99 1.35 -0.30", "O 2.60 -1.48 0.14", "O -2.68 -1.62 2.21", "O -2.37 1.45 2.66", "O 0.39 -1.18 2.52", "O -2.82 1.15 -0.42"]}, "Bader_charges_and_volumes_in_r²SCAN": "Y +2.22 e and 12.7 Å³; the perfect host's In +1.96 e and 12.3 Å³; the perfect host's O -1.30 e and 13.6 Å³", "elastic_dipole_eV": {"r²SCAN": [13.0, 14.5, 13.8, 2.1, 3.1, 1.1], "HSE06": [14.6, 16.2, 15.4, 2.0, 2.8, 1.0], "PBEsol": [11.4, 12.5, 12.0, 1.8, 2.6, 0.8]}, "relaxation_volume_Å3": {"r²SCAN": 13.1, "HSE06": 14.4, "PBEsol": 12.0}, "relaxation_volume_with_the_Fermi_level_at_the_conduction_band_Å3": {"r²SCAN": -3.1, "HSE06": -3.4, "PBEsol": -3.9}}, "saddle": {"charge": -3, "net_spin_μB": 0, "structure_in_r²SCAN": {"point_group_within_0.1_Å": "1", "in_words": "One Y lies between the sites, with 3 O at 2.03 to 2.23 Å and 1 O at 2.66 Å. One O has 2 In at 2.05 to 2.09 Å and 1 Y at 2.09 Å, and lies 0.70 Å from a site of O, which in the perfect crystal has 4 neighbours at a mean 2.19 Å. A site of In, which in the perfect crystal has 6 neighbours at a mean 2.18 Å, is empty, with 5 O at 2.20 to 2.35 Å and 1 O at 2.70 Å from its middle. A site of In, which in the perfect crystal has 6 neighbours at a mean 2.19 Å, is empty, with 3 O at 2.22 to 2.23 Å, 2 O at 2.44 to 2.49 Å and 1 O at 2.71 Å from its middle. The host's other largest moves are O by 0.34 Å.", "nearest_atoms_Å": ["O -0.01 1.56 -0.10", "Y 0.11 -0.46 0.42", "O -0.43 -2.22 -0.43", "In 1.65 2.25 0.90", "In -1.35 1.73 -1.70", "O -2.64 0.46 -0.50", "O 2.37 -1.56 -2.87", "O -2.26 0.84 2.40", "O 2.31 -1.93 0.12", "O 0.26 -1.64 2.31", "O 0.00 0.48 -2.82", "O -2.69 -2.08 2.01", "O 2.87 0.98 -0.31"]}, "Bader_charges_and_volumes_in_r²SCAN": "Y +2.22 e and 14.6 Å³; O -1.35 e and 14.5 Å³", "elastic_dipole_eV": {"r²SCAN": [4.5, 20.4, 12.3, 1.0, 3.6, 4.7], "HSE06": [6.9, 23.3, 15.1, 0.6, 3.5, 4.5], "PBEsol": [3.0, 18.3, 11.0, 0.7, 3.1, 4.2]}, "relaxation_volume_Å3": {"r²SCAN": 11.8, "HSE06": 14.1, "PBEsol": 10.8}, "relaxation_volume_with_the_Fermi_level_at_the_conduction_band_Å3": {"r²SCAN": -4.4, "HSE06": -3.7, "PBEsol": -5.1}}, "hop": {"largest_moves_between_its_ends": "Y by (-2.3, 0.0, 2.0) Å", "barrier_eV": {"r²SCAN": 2.36, "HSE06": 2.43, "PBEsol": 2.22}, "migration_dipole_eV": {"r²SCAN": [-9.2, 6.7, -1.4, 1.0, 3.6, 4.7], "HSE06": [-8.4, 8.0, -0.3, 0.6, 3.5, 4.5], "PBEsol": [-8.9, 6.3, -0.9, 0.7, 3.1, 4.2]}, "migration_volume_Å3": {"r²SCAN": -1.2, "HSE06": -0.2, "PBEsol": -1.2}, "slopes_of_the_barrier": {"meV_per_%_of_biaxial_strain": {"(0 0 1)": {"r²SCAN": 11, "HSE06": 2, "PBEsol": 16}, "(0 1 0)": {"r²SCAN": 174, "HSE06": 165, "PBEsol": 162}, "(1 0 0)": {"r²SCAN": -145, "HSE06": -159, "PBEsol": -143}}, "meV_per_%_of_strain_under_uniaxial_stress": {"[1 1 0]": {"r²SCAN": -58, "HSE06": -59, "PBEsol": -51}, "[1 -1 0]": {"r²SCAN": 66, "HSE06": 60, "PBEsol": 62}, "[1 0 -1]": {"r²SCAN": 107, "HSE06": 101, "PBEsol": 96}, "[1 0 1]": {"r²SCAN": 12, "HSE06": 10, "PBEsol": 12}, "[0 1 -1]": {"r²SCAN": -37, "HSE06": -46, "PBEsol": -39}, "[0 1 1]": {"r²SCAN": -62, "HSE06": -61, "PBEsol": -57}}}, "classical_rates_with_an_assumed_prefactor_of_1e13_per_s": {"at_400_°C": {"log10_of_hops_per_s": {"r²SCAN": -4.7, "HSE06": -5.2, "PBEsol": -3.6}, "factor_at_1_GPa_of_pressure": {"r²SCAN": 1.1, "HSE06": 1.0, "PBEsol": 1.1}, "range_of_the_methods_in_decades": 1.5}}}, "agreement_of_the_methods": "Each of the defect's volumes and slopes has 3 methods. Of the 14 that aren't close to zero, they agree on every sign, and their range is a median 18% of the largest size.", "series_in_r²SCAN": {"hydrostatic_pressure": {"volume_change_%": [-1.5, 0.0, 1.5], "pressure_GPa": [2.63, 0.0, -2.44], "lowest_form": {"mean_distance_from_Y_to_its_6_nearest_O_Å": [2.245, 2.255, 2.265], "mean_distance_from_an_empty_site_of_In_to_its_neighbours_Å": [2.441, 2.475, 2.507]}, "saddle": {"mean_distance_from_Y_to_its_3_nearest_O_Å": [2.118, 2.118, 2.118], "mean_distance_from_an_empty_site_of_In_to_its_neighbours_less_any_that_has_left_its_site_Å": [2.348, 2.371, 2.395]}, "barrier_eV": [2.331, 2.36, 2.371]}, "biaxial_strain_on_(0 0 1)_unless_another_is_named": {"strain_%": [-2.0, -1.0, 0.0, 1.0, 2.0], "stress_GPa": [-5.35, -2.6, 0.0, 2.47, 4.81], "volume_change_per_unit_strain": 1.0, "lowest_form": {"plane": ["(0 1 0)", "(0 1 0)", null, "(1 0 0)", "(1 0 0)"], "mean_distance_from_Y_to_its_6_nearest_O_Å": [2.249, 2.252, 2.255, 2.265, 2.274], "mean_distance_from_an_empty_site_of_In_to_its_neighbours_Å": [2.431, 2.453, 2.475, 2.498, 2.522]}, "saddle": {"plane": ["(0 1 0)", "(0 1 0)", null, "(1 0 0)", "(1 0 0)"], "mean_distance_from_Y_to_its_3_nearest_O_Å": [2.124, 2.12, 2.118, 2.127, 2.138], "mean_distance_from_an_empty_site_of_In_to_its_neighbours_less_any_that_has_left_its_site_Å": [2.339, 2.354, 2.371, 2.388, 2.405]}, "barrier_eV": [2.032, 2.199, 2.36, 2.228, 2.096]}, "uniaxial_stress_along_[1 1 0]_unless_another_is_named": {"strain_%": [-1.0, 0.0, 1.0], "stress_GPa": [-1.76, 0.0, 1.7], "volume_change_per_unit_strain": 0.34, "lowest_form": {"direction": ["[1 0 -1]", null, "[1 0 1]"], "mean_distance_from_Y_to_its_6_nearest_O_Å": [2.256, 2.255, 2.258], "mean_distance_from_an_empty_site_of_In_to_its_neighbours_Å": [2.469, 2.475, 2.486]}, "saddle": {"direction": ["[1 0 -1]", null, "[0 1 1]"], "mean_distance_from_Y_to_its_3_nearest_O_Å": [2.12, 2.118, 2.12], "mean_distance_from_an_empty_site_of_In_to_its_neighbours_less_any_that_has_left_its_site_Å": [2.366, 2.371, 2.375]}, "barrier_eV": [2.298, 2.36, 2.334]}}, "run_times": ["r²SCAN relaxation and search for lower states of the perfect supercell, in the DFT code (160 atoms): 91 s on 16 vCPUs (AMD EPYC).", "r²SCAN relaxation and search for lower states, in the DFT code (159 atoms): 158 s on 16 vCPUs (Intel Xeon).", "r²SCAN relaxations and searches for lower states under strain of the perfect supercell, in the DFT code, 6 runs (160 atoms): 135 to 301 s each on 16 vCPUs (AMD EPYC).", "r²SCAN relaxations and searches for lower states under strain, in the DFT code (159 atoms): 774 s on 16 vCPUs (AMD EPYC).", "r²SCAN saddle search and search for lower states, in the DFT code (159 atoms): 388 s on 16 vCPUs (AMD EPYC).", "r²SCAN saddle searches and searches for lower states under strain, in the DFT code (159 atoms): 971 s on 16 vCPUs (AMD EPYC).", "HSE06 relaxation and search for lower states of the perfect supercell, in the DFT code (160 atoms): 33 s on one H200.", "HSE06 relaxation and search for lower states, in the DFT code (159 atoms): 29 s on one H200.", "HSE06 saddle search and search for lower states, in the DFT code (159 atoms): 34 s on one H200.", "PBEsol relaxation and search for lower states of the perfect supercell, in the DFT code (160 atoms): 94 s on 8 vCPUs (AMD EPYC).", "PBEsol relaxation and search for lower states, in the DFT code (159 atoms): 266 s on 8 vCPUs (Intel Xeon).", "PBEsol saddle search and search for lower states, in the DFT code (159 atoms): 147 s on 8 vCPUs (AMD EPYC)."]}